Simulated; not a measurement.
{"formula": "Ca3PuS4", "space_group": "P4/mmm", "property": "Bader charges", "method": {"name": "r²SCAN, with Bader's analysis of the density", "program": "our DFT code", "known_error": "In our tests on over 100 crystals, our DFT code's and VASP's mean charges of an element differed by 0.01 e in the median, and by about 0.3 e at most, in perchlorates, where our DFT code's match a calculation with all the electrons."}, "notes": ["Sites are numbered by element in the order of the structure's list, and are given only where an element's atoms differ by 0.05 e or more.", "A Bader charge is not an oxidation state: in a salt it's usually smaller, and in an alloy it also counts how the atoms share the space.", "Our own script averages the atoms' charges, and gives any maximum of the density on a bond between two like atoms of a non-metal or metalloid to those atoms.", "Electrons between the atoms, as in an electride, count as an atom's unless the density has a maximum there.", "The values leave out spin–orbit coupling.", "The remaining notes are on the crystal's structure and ground state.", "A partly filled 5f shell has several states in r²SCAN, and a calculation can end in one that is up to 0.1 eV per atom above the lowest, with another gap and another ranking of the magnetic orders. In our tests, r²SCAN's volumes for metals with moments on plutonium ran from 6% too small to 10% too large.", "The ground state's moments on plutonium are the spins alone, without the orbital moments that spin–orbit coupling brings. The real moments on plutonium, and their order, may be quite different, and in many such metals they vanish.", "DFT can miss strong correlation in the 5f bands of plutonium, so the real states at the Fermi level may be quite different.", "r²SCAN can give a metal moments that are too large, or that the real one lacks, and can choose the wrong order."], "caution": "The crystal's structure or ground state is in some doubt; see the notes after the results.", "structure": {"cell": {"a": 4.019, "c": 11.453}, "sites": [["Ca", "1a", 0, 0, 0], ["Ca", "2h", 0.5, 0.5, 0.2484], ["Pu", "1b", 0, 0, 0.5], ["S", "1c", 0.5, 0.5, 0], ["S", "1d", 0.5, 0.5, 0.5], ["S", "2g", 0, 0, 0.2482]], "relaxed_in": "r²SCAN", "starting_structure": "a calculated one from the Alexandria database"}, "values": {"mean_charges_e": {"Ca": 1.5, "Pu": 1.52, "S": -1.51}, "charges_of_unlike_sites_e": {"S1": -1.53, "S2": -1.47, "S3": -1.51}, "mean_basin_volumes_Å3": {"Ca": 13.3, "Pu": 21.8, "S": 30.8}}, "ground_state": {"method": "r²SCAN", "program": "our DFT code", "energy_above_hull_meV_per_atom": 28, "magnetic_order": "antiferromagnetic"}, "notes_on_the_results": {"notes": ["The remaining notes are on the crystal's structure and ground state.", "Spin–orbit coupling takes the ground state's density of states at the Fermi level from 0.20 to 0.69 per eV per atom. So large a change may come from a sharp peak, and is then unreliable."]}, "run_times": {"this_property": ["Our DFT code, r²SCAN single point with Bader charges (16 atoms, 288 k-points, spin-polarised): 42 s on 16 vCPUs (Intel Xeon)."]}}